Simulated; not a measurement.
{"formula": "MgBeSi2P4", "space_group": "I-4", "property": "point defect", "of": {"defect": "interstitial H"}, "method": {"name": "HSE06 supercell at one k-point, with the atoms held where r²SCAN left them after a search in PBEsol, and corrected for its size", "program": "VASP 6.6.1, with our DFT code for the band gap and the permittivities, and pydefect 0.10.1 for the correction", "known_error": "Hydrogen's levels were 0.09 eV from measured ones on average in eight semiconductors."}, "notes": ["Charges from +1 to −1 were calculated, in a supercell of 48 atoms whose images lie 10.0 Å apart. There, at one mean-value k-point, away from Γ, VASP relaxed nine defect structures with PBEsol, and then, with r²SCAN, the best at each charge that the defect held. A relaxation stops, often at its first step in the second functional, once it is predicted to gain under 4 meV more in the first or 8 meV in the second, and that gain is counted. One that runs out of steps may have up to 50 meV left. The size correction (after Kumagai and Oba) uses a static permittivity of 10.1 to 10.4 by axis.", "Only its likeliest places were calculated, so a lower one may have been missed. Only the nearest neighbours are listed, so longer bonds may be left out.", "The remaining notes are on the crystal's structure and ground state.", "The gap in r²SCAN is typically 20 to 30% too narrow, by our tests."], "structure": {"cell": {"a": 5.368, "c": 10.417}, "sites": [["Mg", "2a", 0, 0, 0], ["Be", "2c", 0, 0.5, 0.25], ["Si", "2b", 0, 0, 0.5], ["Si", "2d", 0, 0.5, 0.75], ["P", "8g", 0.2288, 0.2354, 0.3657]], "relaxed_in": "r²SCAN", "starting_structure": "a calculated one from the Open Quantum Materials Database"}, "values": {"host_band_gap_eV": 1.98, "stable_charges": [1, -1], "transition_levels": [{"charges": "+1/-1", "above_valence_band_eV": 1.52, "below_conduction_band_eV": 0.46}]}, "ground_state": {"method": "r²SCAN", "program": "our DFT code", "energy_above_hull_meV_per_atom": 54, "magnetic_order": "none"}, "notes_on_the_results": {"notes": ["VASP then ran HSE06 on three of the defect's structures and on the perfect cell, with the atoms held. Those are the states that were stable in r²SCAN or might become so, and the hybrid hasn't tested any other charge. The valence-band top is the perfect cell's highest level, moved by r²SCAN's step from its k-point to the true top, and the gap of 2.0 eV is HSE06's by our DFT code.", "As the Fermi level rises through the gap, the defect's charge goes from +1 to −1. (+1/−1) lies 1.52 eV above the valence-band top and 0.46 eV below the conduction-band bottom. It takes more than one electron at once (negative U), and there the charge 0 lies 0.40 eV higher by a hydrogen-like estimate.", "Counting from the valence-band top, the study from r²SCAN's energies, in the same gap, has (+1/−1) at 1.51 eV.", "At a charge of +1, it has 1 P at 1.43 Å. At a charge of −1, it has 1 Si at 1.57 Å and 1 Mg at 2.14 Å."]}, "run_times": {"this_property": ["Our DFT code, r²SCAN single point (8 atoms, 75 k-points): 4 s on 4 vCPUs (Intel Xeon 6975P-C).", "Our DFT code, HSE06 single point with band energies (8 atoms, 75 k-points, bands at 4 k-points): 44 s on 16 vCPUs (Intel Xeon).", "Our DFT code, r²SCAN single point with band energies (8 atoms, 128 k-points, bands at 4 k-points): 4 s on 4 vCPUs (AMD EPYC 9R45).", "Our DFT code, r²SCAN DFPT Γ-point phonons, permittivity and Born charges with their ground state (8 atoms, 5×5×5 k-mesh, further k-points of its own for the field's response): 52 s on 4 vCPUs (Intel Xeon 6975P-C).", "pydefect, finite-size charge corrections, 11 runs: 2 to 3 s each on 4 vCPUs, summing to 31 s.", "Its runs, timed or not, include those on the perfect crystal, and the semilocal search for the defect's structures."]}}